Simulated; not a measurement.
{"formula": "Zr3Ag2", "space_group": "I4/mmm", "property": "relaxed structure and formation energy", "method": {"name": "r²SCAN", "program": "dft", "known_error": "On alloys and other crystals with few anions or none in our tests, it missed measured formation enthalpies by 0.05 eV per atom and volumes by 1.5% on average. Its competing phases and elements may have used any of our builds. Put on one zero, their energies agreed within 0.13 meV per atom in nine of ten, but about one magnetic run in fifty ended in another state."}, "notes": ["The hull is built from a list of measured and predicted phases of these elements, in the same method. Most of those were relaxed by a learned potential and then loosely by DFT, which in a few left the potential's cell as it was.", "In our tests the cohesive energies of 22 transition metals missed by 0.4 eV per atom on average, and a compound carries its elements' errors in proportion.", "The states at the Fermi level are averaged over about 0.1 eV.", "A label such as Zr1 counts that element's sites, in the structure's order.", "The formation energy is relative to ω-Zr (lower in r²SCAN than its usual form) and fcc Ag.", "Our list of phases has no other structure of this formula, so none was compared."], "caution": "Some of these results are doubtful; see the notes after them.", "values": {"formation_energy_eV_per_atom": -0.046, "energy_above_hull_meV_per_atom": 62, "cohesive_energy_eV_per_atom": 4.61, "band_gap_eV": 0.0, "states_at_fermi_level_per_eV_per_atom": 0.68, "unenhanced_sommerfeld_coefficient_mJ_per_K2_per_mol_of_atoms": 1.61, "density_g_per_cm3": 7.83, "volume_Å3_per_atom": 20.76, "magnetic_order": "antiferromagnetic", "kind_of_order_is_decided_in_this_method": true, "net_moment_μB_per_formula_unit": 0.0, "dimensions_of_bonding": 3, "is_polar": false, "nearest_neighbours_Å": {"Zr–Ag": 3.02}, "neighbours": {"Zr1": "8 Ag at 3.02 Å and 4 Zr at 3.17 Å [cuboctahedron]", "Zr2": "4 Ag at 3.05 Å and 8 Zr (4 at 3.11 and 4 at 3.17 Å) [cuboctahedron]", "Ag": "8 Zr (4 at 3.02 and 4 at 3.05 Å) and 4 Ag at 3.17 Å [cuboctahedron]"}, "lowest_mixture_of_other_formulas": [{"formula": "Zr2Ag", "space_group": "I4/mmm", "share_of_atoms": 0.6, "formation_energy_eV_per_atom": -0.097, "structure_is_from": "the Materials Project"}, {"formula": "ZrAg", "space_group": "P4/nmm", "share_of_atoms": 0.4, "formation_energy_eV_per_atom": -0.123, "structure_is_from": "the Materials Project"}], "energy_above_that_mixture_meV_per_atom": 62}, "structure": {"cell": {"a": 3.174, "c": 20.599}, "sites": [["Zr", "2a", 0, 0, 0], ["Zr", "4e", 0, 0, 0.1978], ["Ag", "4e", 0, 0, 0.4021]], "relaxed_in": "r²SCAN", "before_relaxation": {"source": "a calculated one from the Alexandria database", "space_group": "I4/mmm", "cell": {"a": 3.15, "c": 21.12}, "sites": [["Zr", "2a", 0, 0, 0], ["Zr", "4e", 0, 0, 0.1985], ["Ag", "4e", 0, 0, 0.4021]]}}, "notes_on_the_results": {"notes": ["DFT reaches this structure both by itself and after a learned potential has taken the relaxation's first steps. No distortion of lower symmetry was looked for, except any that an order of spins or orbitals brings, so the crystal may be unstable against one.", "The relaxed crystal is itself among the listed phases, one from Alexandria.", "DFT often gives a metal weak moments that the real one lacks, so this one's may not be real.", "In its magnetic order, a distortion shifts atoms by up to 0.03 Å, which is averaged out in the structure that is given."]}, "run_times": {"relaxation_and_ground_state": ["The learned potential PET-MAD, first guess at the structure, which DFT may not use (5 atoms): 13 s on 4 vCPUs (Intel Xeon).", "r²SCAN single point, 22 runs: from 8 s (5 atoms, 392 k-points, light settings) to 53 s (5 atoms, 1,152 k-points, spin-polarised) on 4 vCPUs (Intel Xeon), summing to 8.4 min.", "r²SCAN single point, 6 runs (spin-polarised): from 9 s (10 atoms, 196 k-points, light settings) to 74 s (20 atoms, 128 k-points, light settings) on 16 vCPUs, summing to 2.7 min.", "r²SCAN relaxation, 4 runs (5 atoms): from 12 s (400 k-points, 2 steps) to 30 s (400 k-points, spin-polarised, 4 steps) on 4 vCPUs (Intel Xeon), summing to 97 s.", "r²SCAN relaxation, 5 runs: from 9 s (5 atoms, 1,024 k-points, spin-polarised, 6 steps) to 3.9 min (20 atoms, 288 k-points, spin-polarised, 6 steps) on 16 vCPUs, summing to 5.5 min.", "r²SCAN single point (10 atoms, 196 k-points, spin-polarised, light settings): 61 s on 16 vCPUs (AMD EPYC).", "r²SCAN single point with band energies (20 atoms, 288 k-points, bands at 142 k-points, spin-polarised): 58 s on 16 vCPUs (AMD EPYC).", "Together these used 3.4 vCPU-hours."]}}